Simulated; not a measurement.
{"property": "adsorption energy", "adsorbate": "Hf(MeCp)2Me(OMe)", "adsorbate_name": "methoxo(methyl)bis(methylcyclopentadienyl)hafnium", "adsorbate_formula": "C14H20HfO", "surface": "TiN(111), with a full layer of O in the places of the next N, and H on one O in three", "series": ["Adsorption of compounds of Hf on TiN(111), with a full layer of O in the places of the next N, and H on one O in three, changing the ligands", "Adsorption of Hf(MeCp)2Me(OMe) on the metals, nitrides and oxides that meet in selective deposition, changing the surface", "Adsorption of Hf(MeCp)2Me(OMe) on TiN(111), changing how the surface is ended"], "definition": "The energy of the slab with one adsorbate, less those of the relaxed clean slab and the free adsorbate, so that a negative one means binding. It has no zero-point, thermal or spin–orbit term.", "method": "Plane-wave PAW DFT, with a dipole correction and Gaussian smearing of 0.2 eV, extrapolated to none. r²SCAN+rVV10 relaxed the slabs at a cutoff of 570 eV with a shifted 2×2 mesh, and their energies are single points with a shifted 3×3 mesh. rev-vdW-DF2 and vdW-DF2 each relaxed the lowest structure and its references again, with no search of its own (so a looser form may be lower in it) and with the slab scaled to its own lattice, at 510 eV (570 for vdW-DF2). The free adsorbate is in a box, at Γ with 0.01 eV of smearing, relaxed from a conformer that the learned potential OrbMol chose. The DFT code's cutoffs are the middle of a smooth edge, and its single points have its search for lower electronic states. The slab's runs have no spin.", "slab": "The slab was cut from the bulk crystal, with 7 atomic layers, of which 4 are Ti. The lowest 3 are held at the bulk's places. A held layer of O covers its back. Its pattern was then repeated in a wider cell. Its cell has 84 Ti, 63 N, 42 O and 7 H, and one adsorbate on one side, which is 0.62 per nm².", "search": "The learned potential PET-MAD with D3 and another learned potential proposed poses from 240 starts and 48 further moves. DFT took a few steps in 14 trials, and went on to relax 5. The search was for the whole molecule, and didn't look for its reactions, whose products may lie much lower. A further search with PET-MAD, from 80 more starts, let the molecule's ligands slip on its metal, and DFT's trials include its best whole poses. Starts were put in contact, so a barrier may lie between the gas and a structure here.", "known_errors": "This sort of face wasn't checked against measurements. On others r²SCAN+rVV10 mostly bound small adsorbates too strongly, with mean errors of 23% for atoms, radicals and CO on bare metals, 31% for other molecules there and 41% on bare conducting compounds. Against the RPA on its own structures, on Cu, Ru, Mo and TiN, r²SCAN+rVV10 bound molecules more strongly by 0.42 eV on average (44%, in 38 cases), and atoms and radicals by 0.45 eV (12%, in 17). rev-vdW-DF2 did so by 21% and 13%. In 70 random cases, two searches that were at least as thorough as this one differed by over 0.05 eV in five (by up to 1.2 eV, or about 50%), and in a sixth only one of them found a minimum with the molecule whole. So a lower structure is missed in a few per cent or more. In 25 cases, 1.3 to 2 times the area moved the energy by 0.02 eV on average (1%), and 0.19 at most. On ten metallic faces two more held layers moved CO's and O's energies by 0.06 eV on average (2%), and by 0.13 at most.", "notes": ["The full, ordered layer is an idealised ending."], "adsorption_energy_eV": {"r²SCAN+rVV10": -1.29, "rev-vdW-DF2": -1.12, "vdW-DF2": -1.09}, "agreement": "The 3 functionals agree on the sign. They span 0.20 eV, or 16% of r²SCAN+rVV10's value.", "log10_of_the_desorption_rate_per_s": {"about": "Only an estimate, which takes the binding energy for the barrier. Its prefactor of 1e16 per second is assumed, and could be off by two or three powers of ten. Each 0.1 eV of error in the energy is about another, and r²SCAN+rVV10 mostly binds too strongly, so the true rate is probably higher, and may lie outside the range. A reaction may come first.", "150 °C": {"r²SCAN+rVV10": 1, "range_over_the_functionals": [1, 3]}, "300 °C": {"r²SCAN+rVV10": 5, "range_over_the_functionals": [5, 6]}}, "in_r²SCAN+rVV10": {"geometry": {"about": "A bond here is a distance within 0.4 Å of the sum of two covalent radii, or 0.3 Å with H.", "binding": "No atom of it is within bonding distance of the surface. It accepts 1 hydrogen bond.", "hydrogen_bonds_ang": [{"surface O–H···O": 1.66}], "height_of_its_lowest_O_over_the_outermost_O_ang": 2.68, "its_most_changed_bonds_free_and_adsorbed_ang": {"Hf–O": [[1.931, 2.012]], "Hf–C": [[2.491, 2.444], [2.555, 2.599], [2.529, 2.566], [2.53, 2.494]], "C–O": [[1.388, 1.424]]}, "largest_move_in_the_slab_but_for_H_ang": {"Ti": 0.04}, "shortest_distance_to_its_periodic_images_ang": 5.23}, "parts_of_the_energy_eV": {"straining_the_slab": 0.08, "straining_the_adsorbate": 0.17, "between_its_periodic_images_without_the_slab": -0.01, "joining_the_two_in_those_shapes": -1.53}, "rVV10's_term_within_the_whole_eV": -0.77, "bader_charges_e": {"net_on_the_adsorbate's_atoms": 0.05, "at_its_closest_bonds_before_and_after": {"surface H (which had bonds to 1 O)": [0.61, 0.65], "adsorbate O (which had bonds to 1 C and 1 Hf)": [-1.24, -1.21]}}, "dipole_of_the_free_adsorbate_debye": 1.68, "work_function_clean_and_covered_eV": [3.53, 3.46], "other_relaxed_structures": [{"binding": "No atom of it is within bonding distance of the surface, and it has no ordinary hydrogen bond.", "energy_from_the_same_zero_eV": -1.06}], "structure": {"about": "In Å, from the slab's nearest atom, with z along the outward normal.", "cell_ang": [[13.688, 0.0, 0.0], [-6.844, 11.855, 0.0], [0.0, 0.0, 34.0]], "adsorbate": ["Hf -1.15 -1.46 2.84", "C -3.07 -0.36 1.72", "C -2.54 0.64 2.57", "C -1.90 1.92 2.13", "C -2.74 0.21 3.90", "C -3.41 -1.04 3.87", "C -3.62 -1.39 2.52", "H -3.02 -0.32 0.64", "H -1.02 2.16 2.74", "H -2.60 2.75 2.25", "H -1.59 1.88 1.09", "H -2.43 0.73 4.79", "H -3.69 -1.63 4.73", "H -4.09 -2.29 2.16", "C -0.12 -3.46 1.72", "C 0.45 -3.50 3.01", "C 1.90 -3.46 3.33", "C -0.62 -3.72 3.93", "C -1.82 -3.84 3.21", "C -1.53 -3.65 1.83", "H 0.42 -3.24 0.81", "H 2.26 -4.46 3.60", "H 2.12 -2.80 4.17", "H 2.48 -3.12 2.47", "H -0.51 -3.79 5.00", "H -2.80 -4.02 3.63", "H -2.24 -3.65 1.02", "C -0.10 -0.80 4.72", "H 0.90 -1.24 4.82", "H 0.02 0.29 4.69", "H -0.64 -1.04 5.64", "C 1.48 -0.43 1.68", "O 0.06 -0.42 1.61", "H 1.82 -0.51 2.72", "H 1.87 0.50 1.25", "H 1.89 -1.26 1.10"], "nearest_atoms_of_the_slab": ["H 0.00 0.00 0.00", "O -2.80 0.73 -1.13", "O 1.11 -2.66 -1.11", "H -0.82 -4.94 -0.04", "H -4.81 -1.48 -0.04", "O -0.85 2.98 -1.11", "O 3.07 -0.40 -1.12", "O 0.10 0.15 -0.99", "O -1.82 -2.09 -1.11", "H -3.77 3.53 -0.04", "O -4.77 -1.52 -1.00", "O -3.78 -4.35 -1.10", "O -0.84 -4.93 -1.01", "H 4.06 -3.24 -0.04", "O 2.09 2.42 -1.10", "Ti -0.52 -3.15 -2.14", "Ti -1.56 -0.42 -2.14", "Ti -4.42 0.24 -2.15", "Ti 1.48 -1.00 -2.13", "Ti -2.42 2.37 -2.14", "O 2.09 -5.48 -1.11", "O -3.78 3.55 -1.00", "Ti -3.39 -2.70 -2.13", "Ti 2.33 -3.81 -2.13", "O 4.04 -3.22 -1.00", "O -5.73 1.29 -1.12", "Ti -2.56 -5.51 -2.12", "H 5.03 1.86 -0.04"]}}, "as_the_other_functionals_relaxed_it": {"rev-vdW-DF2": {"lattice_longer_by_percent": 0.1, "distance_from_its_H_to_O_ang": 2.06}, "vdW-DF2": {"lattice_longer_by_percent": 2.5, "distance_from_its_H_to_O_ang": 2.16}}, "orbital_levels_from_the_vacuum_eV": {"about": "An empty level within 1.2 eV of the vacuum is left out.", "r²SCAN+rVV10": {"free_adsorbate": {"highest_filled": -5.34}}}, "runs_below": "They are those on the slab with its adsorbate, and any that ran out of memory. The references' had like inputs, and are left out with their warnings. The first steps were stopped after six on purpose, which the DFT code can call a failure.", "run_times": ["run in the DFT code that needed more memory, 2 runs: 260 to 390 s each on 8 vCPUs (AMD EPYC).", "relaxations with a learned potential, and not DFT (232 atoms): 66 s on one shared H100.", "search for poses with the learned potential PET-MAD-S 1.6.0 and D3, 2 runs (232 atoms): 2,607 to 4,095 s each on 16 vCPUs (AMD EPYC, Intel Xeon).", "r²SCAN+rVV10 first steps from several poses in the DFT code, 4 runs (232 atoms): 1,245 to 2,633 s each on 16 vCPUs (AMD EPYC, Intel Xeon).", "r²SCAN+rVV10 relaxation, 7 runs (232 atoms): 1,009 to 3,383 s each on 16 vCPUs (AMD EPYC, Intel Xeon).", "r²SCAN+rVV10 single point, 4 runs (232 atoms): 559 to 936 s each on 32 vCPUs (AMD EPYC).", "rev-vdW-DF2 relaxation (232 atoms): 818 s on 16 vCPUs (AMD EPYC).", "rev-vdW-DF2 single point (232 atoms): 200 s on 32 vCPUs (AMD EPYC).", "vdW-DF2 relaxation (232 atoms): 1,024 s on 16 vCPUs (AMD EPYC).", "vdW-DF2 single point (232 atoms): 241 s on 32 vCPUs (AMD EPYC)."]}